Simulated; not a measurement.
{"formula": "HfTiCSe", "space_group": "R3m", "property": "relaxed structure and formation energy", "method": {"name": "r²SCAN", "program": "dft", "known_error": "On compounds other than oxides and halides in our tests, it missed measured formation enthalpies by 0.06 eV per atom and volumes by 1.6% on average. Its competing phases and elements may have used any of our builds. Put on one zero, their energies agreed within 0.13 meV per atom in nine of ten, but about one magnetic run in fifty ended in another state."}, "notes": ["A learned potential took the relaxation's first steps, and DFT finished it. No distortion of lower symmetry was looked for, except any that an order of spins or orbitals brings, so the crystal may be unstable against one.", "The values with spin–orbit coupling rest on a further run, with no atom moved. All the others leave it out.", "The hull is built from a list of measured and predicted phases of these elements, in the same method. Most of those were relaxed by a learned potential and then loosely by DFT, which in a few left the potential's cell as it was.", "In our tests the cohesive energies of 22 transition metals missed by 0.4 eV per atom on average, and a compound carries its elements' errors in proportion.", "The states at the Fermi level are averaged over about 0.1 eV.", "Our list of phases has no other structure of this formula, so none was compared."], "structure": {"cell": {"a": 3.344, "c": 18.224}, "sites": [["Hf", "3a", 0, 0, 0], ["Ti", "3a", 0, 0, 0.207], ["C", "3a", 0, 0, 0.6047], ["Se", "3a", 0, 0, 0.4417]], "relaxed_in": "r²SCAN", "before_relaxation": {"source": "a calculated one from the Alexandria database", "space_group": "R3m", "cell": {"a": 3.349, "c": 18.314}, "sites": [["Hf", "3a", 0, 0, 0], ["Ti", "3a", 0, 0, 0.2071], ["C", "3a", 0, 0, 0.6041], ["Se", "3a", 0, 0, 0.4421]]}}, "values": {"formation_energy_eV_per_atom": -1.208, "energy_above_hull_meV_per_atom": 55, "cohesive_energy_eV_per_atom": 6.51, "band_gap_eV": 0.0, "states_at_fermi_level_per_eV_per_atom": 0.14, "unenhanced_sommerfeld_coefficient_mJ_per_K2_per_mol_of_atoms": 0.33, "density_g_per_cm3": 8.96, "volume_Å3_per_atom": 14.71, "magnetic_order": "none", "formation_energy_with_spin_orbit_eV_per_atom": -1.207, "band_gap_with_spin_orbit_eV": 0.0, "states_at_fermi_level_with_spin_orbit_per_eV_per_atom": 0.14, "dimensions_of_bonding": 3, "is_polar": true, "nearest_neighbours_Å": {"Hf–C": 2.24, "Ti–C": 2.26, "Ti–Se": 2.64}, "neighbours": {"Hf": "3 C at 2.24 Å, 3 Se at 2.76 Å, 3 Ti at 3.00 Å and 6 Hf at 3.34 Å [HfC₃Se₃ octahedron, angles 75 to 97°]", "Ti": "3 C at 2.26 Å, 3 Se at 2.64 Å, 3 Hf at 3.00 Å and 6 Ti at 3.34 Å [TiC₃Se₃ trigonal prism]", "C": "3 Hf at 2.24 Å and 3 Ti at 2.26 Å", "Se": "3 Ti at 2.64 Å and 3 Hf at 2.76 Å"}, "lowest_mixture_of_other_formulas": [{"formula": "Hf2CSe", "space_group": "P6_3/mmc", "share_of_atoms": 0.5, "formation_energy_eV_per_atom": -1.307, "structure_is_by_analogy": true}, {"formula": "Ti2CSe", "space_group": "P6_3/mmc", "share_of_atoms": 0.5, "formation_energy_eV_per_atom": -1.22, "structure_is_by_analogy": true}], "energy_above_that_mixture_meV_per_atom": 55}, "notes_on_the_results": {"notes": ["Through its 3 C and 3 Se, Hf shares a face with 1 Ti, edges with 6 Hf and 3 Ti, and corners with 9 Ti. Through its 3 C and 3 Se, Ti shares a face with 1 Hf, edges with 3 Hf and 6 Ti, and corners with 9 Hf.", "The formation energy is relative to hcp Hf, ω-Ti (lower in r²SCAN than its usual form), graphite and trigonal Se.", "No lower state came from starting with parallel spins.", "It has no gap, as the valence and conduction bands overlap, by at least 0.59 eV.", "With spin–orbit coupling it has no gap, as the valence and conduction bands overlap by at least 0.59 eV. Without it there is none, as they overlap by at least 0.59 eV. The two overlaps come from different k-points, so a change in them needn't all be the coupling's."]}, "run_times": {"relaxation_and_ground_state": ["The learned potential PET-MAD, first guess at the structure, which DFT may not use (4 atoms): 16 s on 4 vCPUs (AMD EPYC).", "r²SCAN single point, 4 runs (4 atoms): from 9 s (196 k-points, spin-polarised) to 71 s (578 k-points, spin-polarised, light settings) on 4 vCPUs (Intel Xeon), summing to 2.3 min.", "r²SCAN relaxation (4 atoms, 722 k-points, 6 steps): 17 s on 4 vCPUs (Intel Xeon).", "r²SCAN relaxation (4 atoms, 4,000 k-points, 5 steps): 15 s on 16 vCPUs (Intel Xeon).", "r²SCAN single point with band energies, 3 runs (4 atoms, 864 k-points): from 9 s (bands at 7 k-points) to 23 s (bands at 396 k-points) on 4 vCPUs (Intel Xeon), summing to 48 s.", "r²SCAN single point with band energies (4 atoms, 864 k-points, bands at 1,259 k-points): 17 s on 16 vCPUs (Intel Xeon).", "r²SCAN single point with density of states (4 atoms, 2,916 k-points): 44 s on 4 vCPUs (Intel Xeon).", "r²SCAN+SOC single point with density of states (4 atoms, 2,916 k-points): 43 s on 16 vCPUs (Intel Xeon).", "r²SCAN+SOC single point with band energies (4 atoms, 2,916 k-points, bands at 12 k-points): 20 s on 16 vCPUs (Intel Xeon).", "Together these used 43 vCPU-minutes."]}}